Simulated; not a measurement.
{"formula": "Sr3Y(BO3)3", "space_group": "R-3", "property": "surface energy and band edges", "of": {"face": "(0 2 -2 1)", "terminations": ["O, with half a plane of O at 0.34 Å and 2 Sr at 0.48 Å beneath it as cut", "half a plane of O, with O at 0.11 Å and B at 0.44 Å beneath it as cut"]}, "method": {"name": "r²SCAN on a slab", "program": "dft"}, "notes": ["The cut isn't flat, but goes round some atoms.", "The cut breaks 20.2 Sr–O (2.47 to 3.14 Å) and 3.4 Y–O (2.22 to 2.29 Å) bonds per nm², for the two new faces together.", "The slab's two sides differ, so its energy and stress are their means, and any pair of numbers is in the order of the terminations.", "The slab is bare and stoichiometric. A learned potential (PET-OMat) chose its cut.", "The remaining notes are on the crystal's structure and ground state.", "The gap in r²SCAN is typically 20 to 30% too narrow, by our tests."], "caution": "Some of these results are doubtful; see the notes after them.", "structure": {"cell": {"a": 12.372, "c": 9.382}, "sites": [["Sr", "18f", 0.0418, 0.4647, 0.3132], ["Y", "3a", 0, 0, 0], ["Y", "3b", 0, 0, 0.5], ["B", "18f", 0.0561, 0.2013, 0.2378], ["O", "18f", 0.0068, 0.7408, 0.8072], ["O", "18f", 0.0465, 0.8797, 0.1443], ["O", "18f", 0.0584, 0.1763, 0.3816]], "relaxed_in": "r²SCAN", "starting_structure": "a calculated one from the Materials Project", "slab": {"atoms": 160, "thickness_A": 23.3, "surface_cell": {"a": 9.49, "b": 9.49, "gamma": 98.7}}}, "values": {"mean_surface_energy_J_per_m2": null, "ionisation_energy_eV": null, "electron_affinity_eV": null}, "ground_state": {"method": "r²SCAN", "program": "dft", "energy_above_hull_meV_per_atom": 7, "magnetic_order": "none"}, "notes_on_the_results": {"notes": ["As cut, the slab has an electric field inside, from a polar cut or from charge that passes between its sides, and it wasn't relaxed. Another termination of this face needn't have one. Such a field tilts a slab's levels, and makes its energy depend on its thickness. So its figures are unreliable, and none is given as a value."], "on_the_method": {"known_error": "None applies, since it gives no value."}}, "run_times": {"this_property": ["The learned potential PET-OMat, first guess at the structure, which DFT may not use (32 atoms): 18 s on 4 vCPUs (AMD EPYC).", "The learned potential PET-OMat, screening and relaxations of candidate slabs, 6 runs: from 8 s (at most 128 atoms) to 15 min (at most 128 atoms, 12 faces) on 16 vCPUs (Intel Xeon), summing to 33 min.", "r²SCAN relaxation in a fixed cell, 5 runs (cell with vacuum): from 39 s (64 atoms, 6 k-points, 7 steps) to 4.7 min (160 atoms, 3 k-points, 22 steps) on 16 vCPUs (AMD EPYC), summing to 13 min.", "r²SCAN single point, 13 runs: from 20 s (64 atoms, 24 k-points) to 13 min (160 atoms, 36 k-points, cell with vacuum) on 16 vCPUs (AMD EPYC), summing to 33 min.", "r²SCAN single point, 4 runs (32 atoms): from 17 s (54 k-points) to 28 s (36 k-points) on 4 vCPUs (AMD EPYC), summing to 91 s.", "r²SCAN single point with band energies (224 atoms, 3 k-points, bands at 11 k-points, cell with vacuum): 6.8 min on 16 vCPUs (AMD EPYC).", "r²SCAN single point with band energies (32 atoms, 3×3×3 k-mesh, bands at 1 k-point): 10 s on 4 vCPUs (AMD EPYC).", "HSE06 single point with band energies (32 atoms, 3×3×3 k-mesh, bands at 1 k-point): 31 s on 16 vCPUs (AMD EPYC).", "HSE06 single point (160 atoms, 2 k-points, cell with vacuum): 6.7 h on 32 vCPUs (Intel Xeon).", "Together these used 238 vCPU-hours.", "These runs were for 6 cuts of its faces together."]}}